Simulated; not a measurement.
{"molecule": "Al(iPr)", "what": "The cross section and rate for the ionisation of isopropylaluminium by electrons, with its polarisability, in the gas", "formula": "C3H7Al", "ligands": {"iPr": "isopropyl"}, "about": "Each species is calculated as one molecule in vacuum, in its lowest form found. Molecules are chosen to fill series, and some have never been made.", "series": ["The ions of M(iPr), in the gas", "The ions of AlX, in the gas", "The ions of AlHₙ(iPr), in the gas", "The ions of AlMeₙ(iPr), in the gas", "The ions of Al(iPr)ₙ, in the gas", "The ions of Al(iPr)Clₙ, in the gas"], "method": {"structure": "The lowest form found of the neutral, a singlet, from starts that the learned potential OrbMol-v2 proposed. It was relaxed in ωB97X-D3(BJ), in PySCF.", "cross_section": "The binary-encounter-Bethe (BEB) model of Kim and Rudd (Phys. Rev. A 50, 3954), a formula with no fitted constant, on the binding and kinetic energies of Hartree–Fock orbitals from PySCF 2.15.1. Those are in def2-TZVP. The level with the largest share (95%) of the orbital that ωB97X-D3(BJ)'s ion lacks is moved to ωB97M-V's vertical ionisation energy, as is any that lies above that, and the others keep Hartree–Fock's energies, which are often too deep. The rates depend strongly on those levels, so they're rougher than the peak. It's the total over all the ions that a collision gives, but leaves out excitation followed by autoionisation. Orbitals of like energies are listed together. Atoms beyond Ne have that basis uncontracted, and SBKJC core potentials, after Huo and Kim (Chem. Phys. Lett. 319, 576). Ionisation from those cores is left out.", "on_G₀W₀'s_levels": "The same sum, on ωB97X-D3(BJ)'s orbitals in that basis, with their binding energies from PySCF's G₀W₀ (density-fitted, by analytic continuation), and with no level moved. Each estimates a band of the photoelectron spectrum, without spin–orbit coupling, though beyond about 20 eV a real band often breaks up into satellites. Levels that DFT puts deeper than 40 eV only keep DFT's energies, and are marked so. A level's make-up is Löwdin's, in the free atoms' orbitals.", "dipole_and_polarisability": "ωB97M-V without its VV10 term, in PySCF, with all electrons in x2c-TZVPPall and diffuse functions. The polarisability is the electronic part alone, from the dipole in small static fields."}, "checks_against_measurements": ["On 13 measured peak cross sections of main-group molecules (etchants, CO2 and halides of Si, Ga, Ge and Sn), BEB on Hartree–Fock's levels is off by a mean of 1.54 Å² (20.6%), and it misses the limits that were set beforehand (20% in values, 50% in their differences, and 85% of those with the right sign). Its mean signed error is -9.8%, and its largest is 3.71 Å². Its differences between related molecules are 38% off, and 10 of the 11 that are clearly not zero have the right sign. On those 13, BEB on G₀W₀'s levels is off by 22.7%, and misses the limits too. On 7 more (alcohols, oxides of nitrogen and C2H2), which are too few to judge, the two are off by 12.5% and 20.6%, or 16.1% and 19.5% with a rough value for SiMe4.", "The rates, and the cross sections away from the peak, aren't checked.", "On 240 measured photoelectron bands up to 20 eV, of 50 small closed-shell molecules with no metal (matched in order), G₀W₀ is off by a mean of 0.24 eV (1.6%) and at most 1.0 eV, which passes the limit of 3% that was set beforehand. On 58 measured first bands of closed shells, many with heavy atoms, G₀W₀ is off by a mean of 0.15 eV (1.3%) and at most 0.5 eV, which passes the limit of 3% that was set beforehand. Radicals' aren't checked.", "On 16 measured polarisabilities (of hydrides, halides, three metallocenes and OsO4), ωB97M-V is off by a mean of 0.31 Å³ (3.6%), which passes the limit of 6% that was set beforehand, as do its trends. It had no case like this one, so this counts as unchecked."], "vertical_ionisation_energy_eV": {"ωB97M-V": 7.34, "PBE0-D3(BJ)": 7.24, "r²SCAN-D4": 7.16, "B2GP-PLYP-D3(BJ)": 7.3, "CCSD(T)": 7.49}, "Hartree–Fock_orbitals_[binding_eV,kinetic_eV,electrons]": [[7.4, 15.3, 2, "moved to the ionisation energy"], [11.5, 20.6, 2], [12.8, 29.7, 2], [12.8, 33.8, 2], [14.5, 26.7, 2], [15.0, 27.4, 2], [16.2, 24.1, 2], [16.6, 22.8, 2], [21.2, 32.9, 2], [25.2, 34.7, 2], [28.3, 33.9, 2], [304.9, 435.9, 6]], "BEB_cross_section_Å²": {"8 eV": 0.279, "10 eV": 1.12, "12 eV": 1.89, "15 eV": 3.36, "20 eV": 6.12, "30 eV": 9.68, "50 eV": 12.1, "70 eV": 12.3, "100 eV": 11.5, "200 eV": 8.69, "500 eV": 4.91, "1000 eV": 2.93}, "its_peak": {"eV": 62, "Å²": 12.3}, "BEB_rate_coefficient_for_Maxwellian_electrons_m³_per_s": {"kT = 2 eV": {"value": 1.2e-15, "with_the_methods'_highest_and_lowest_ionisation_energies": [1.1e-15, 1.3e-15]}, "kT = 3 eV": {"value": 5.8e-15, "with_the_methods'_highest_and_lowest_ionisation_energies": [5.5e-15, 6.3e-15]}, "kT = 5 eV": {"value": 2.6e-14, "with_the_methods'_highest_and_lowest_ionisation_energies": [2.5e-14, 2.8e-14]}, "kT = 10 eV": {"value": 1.1e-13, "with_the_methods'_highest_and_lowest_ionisation_energies": [1e-13, 1.1e-13]}}, "on_G₀W₀'s_levels": {"G₀W₀_levels_[binding_eV,kinetic_eV,electrons,make-up]": [[7.6, 18.3, 2, "32% Al 3s, 29% Al 3p"], [11.1, 19.0, 2, "45% Al 3s, 36% C 2p"], [12.1, 30.1, 2, "59% C 2p, 37% H 1s"], [12.1, 34.3, 2, "76% C 2p, 21% H 1s"], [13.7, 27.3, 2, "59% C 2p, 38% H 1s"], [14.1, 28.1, 2, "69% C 2p, 28% H 1s"], [15.1, 24.4, 2, "67% C 2p, 27% H 1s"], [15.5, 22.9, 2, "68% C 2p, 24% H 1s"], [18.9, 33.6, 2, "33% C 2s, 31% H 1s"], [22.3, 35.6, 2, "48% C 2s, 35% H 1s"], [24.5, 34.6, 2, "62% C 2s, 24% H 1s"], [279.0, 435.5, 6, "99% C 1s", "DFT's"]], "BEB_cross_section_Å²": {"8 eV": 0.154, "10 eV": 0.879, "12 eV": 1.63, "15 eV": 3.36, "20 eV": 6.46, "30 eV": 10.4, "50 eV": 13.0, "70 eV": 13.1, "100 eV": 12.3, "200 eV": 9.27, "500 eV": 5.23, "1000 eV": 3.12}, "its_peak": {"eV": 62, "Å²": 13.2}, "BEB_rate_coefficient_for_Maxwellian_electrons_m³_per_s": {"kT = 2 eV": 9.9e-16, "kT = 3 eV": 5.4e-15, "kT = 5 eV": 2.6e-14, "kT = 10 eV": 1.1e-13}, "agreement": "Its first level, at 7.56 eV, is 3% above ωB97M-V's vertical ionisation energy. Its peak is 7% above that on Hartree–Fock's levels, and its rate at kT = 3 eV is 7% below theirs."}, "in_ωB97M-V": {"dipole_moment_D": 0.61, "mean_polarisability_Å³": 12.5}, "atoms_in_ωB97X-D3(BJ)_Å": "Al 0.000 0.000 0.000; C 0.072 2.367 1.650; C -0.892 1.651 0.692; C -1.253 2.550 -0.499; H -0.331 3.327 1.996; H 1.031 2.588 1.164; H 0.293 1.767 2.539; H -1.813 1.403 1.239; H -1.671 3.512 -0.176; H -0.371 2.782 -1.110; H -1.989 2.082 -1.162", "run_times": ["ωB97X-D3(BJ) relaxations of a neutral species, with its vibrations, and its single points in four functionals and with spin–orbit coupling, and its ions at that structure, its Hartree–Fock orbitals and its dipole in small fields, in PySCF (11 atoms): 454 s on 4 vCPUs (AMD EPYC).", "ωB97X-D3(BJ) single points of a neutral and its cation, with the neutral's Hartree–Fock orbitals and G0W0 levels, in PySCF (11 atoms): 60 s on 4 vCPUs (Intel Xeon)."]}